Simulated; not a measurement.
{"formula": "NaTlTiO3", "space_group": "C2/c", "property": "electric field gradients and quadrupole couplings", "method": {"name": "r²SCAN", "program": "dft", "known_error": "In our tests on 74 crystals, 83 quadrupole couplings of various elements lay typically 10% from the measured ones, and within 25% four times in five, though small ones can be far off."}, "notes": ["The gradients are for atoms at rest. Vzz is the tensor's principal value of largest size. A coupling is the size of eQVzz/h, for the isotope's tabulated quadrupole moment Q (Stone, IAEA, INDC(NDS)-0833, 2021). A site's number counts its element's sites in the structure's order.", "Spin–orbit coupling is left out, which can move the gradients at and beside Tl. In our tests it moved some heavy elements' by next to nothing, and Bi's in Bi₂Se₃ by over half.", "We haven't compared a gradient at Tl with measurement, so the known error doesn't cover it.", "The remaining notes are on the crystal's structure and ground state.", "In a wide-gap oxide of Ti, V, Nb, Ta, Mo or W, the gap in r²SCAN is typically 0 to 15% below the measured edge of absorption, by our tests.", "With spin–orbit coupling a gap in r²SCAN is usually too narrow, so it needn't be nearer the real one than the gap without."], "caution": "Some of these results are doubtful; see the notes after them.", "values": {"sites": {"Na": {"Vzz_1e21_V_per_m2": -0.68, "asymmetry": 0.11, "Vzz_axis": "along a", "isotope": "23Na", "quadrupole_coupling_size_MHz": 1.72, "highest_NQR_line_MHz": 0.86}, "Tl": {"Vzz_1e21_V_per_m2": 12.3, "asymmetry": 0.68}, "Ti": {"Vzz_1e21_V_per_m2": -1.91, "asymmetry": 0.88, "isotope": "49Ti", "quadrupole_coupling_size_MHz": 11.4, "highest_NQR_line_MHz": 2.23}, "O1": {"Vzz_1e21_V_per_m2": -0.95, "asymmetry": 0.08, "isotope": "17O", "quadrupole_coupling_size_MHz": 0.591, "highest_NQR_line_MHz": 0.177}, "O2": {"Vzz_1e21_V_per_m2": -0.56, "asymmetry": 0.37, "isotope": "17O", "quadrupole_coupling_size_MHz": 0.347, "highest_NQR_line_MHz": 0.101}}}, "structure": {"cell": {"a": 5.847, "b": 11.033, "c": 5.493, "beta": 92.78}, "sites": [["Na", "4e", 0, 0.0759, 0.25], ["Tl", "4e", 0, 0.7609, 0.25], ["Ti", "4e", 0, 0.4481, 0.25], ["O", "4e", 0, 0.287, 0.25], ["O", "8f", 0.2139, 0.4906, 0.9979]], "relaxed_in": "r²SCAN", "starting_structure": "a calculated one, made by putting other elements into a structure from the Materials Project or the Crystallography Open Database and relaxing it with the learned potential PET-OMat"}, "ground_state": {"method": "r²SCAN", "program": "dft", "energy_above_hull_meV_per_atom": 19, "magnetic_order": "none"}, "notes_on_the_results": {"notes": ["Where the asymmetry is near 1, Vzz's sign and axis say little."]}, "run_times": {"this_property": ["r²SCAN single point with electric field gradients (12 atoms, 240 k-points): 43 s on 4 vCPUs (Intel Xeon)."]}}